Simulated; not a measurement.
{"formula": "Hf3Zr7", "space_group": "Immm", "property": "relaxed structure and formation energy", "method": {"name": "r²SCAN", "program": "dft", "known_error": "On alloys and other crystals with few anions or none in our tests, it missed measured formation enthalpies by 0.05 eV per atom and volumes by 1.5% on average. Its competing phases and elements may have used any of our builds. Put on one zero, their energies agreed within 0.13 meV per atom in nine of ten, but about one magnetic run in fifty ended in another state."}, "notes": ["A learned potential took the relaxation's first steps, and DFT finished it. No distortion of lower symmetry was looked for, except any that an order of spins or orbitals brings, so the crystal may be unstable against one.", "The values with spin–orbit coupling rest on a further run, with no atom moved. All the others leave it out.", "The hull is built from a list of measured and predicted phases of these elements, in the same method. Most of those were relaxed by a learned potential and then loosely by DFT, which in a few left the potential's cell as it was.", "In our tests the cohesive energies of 22 transition metals missed by 0.4 eV per atom on average, and a compound carries its elements' errors in proportion.", "The states at the Fermi level are averaged over about 0.1 eV.", "A label such as Hf1 counts that element's sites, in the structure's order.", "The formation energy is relative to hcp Hf and ω-Zr (lower in r²SCAN than its usual form).", "Our list of phases has no other structure of this formula, so none was compared."], "structure": {"cell": {"a": 4.917, "b": 6.281, "c": 14.885}, "sites": [["Hf", "2a", 0, 0, 0], ["Hf", "4j", 0.5, 0, 0.2979], ["Zr", "2d", 0.5, 0, 0.5], ["Zr", "4i", 0, 0, 0.2019], ["Zr", "8l", 0, 0.2504, 0.3964]], "relaxed_in": "r²SCAN", "before_relaxation": {"source": "a calculated one from the Alexandria database", "space_group": "Immm", "cell": {"a": 4.907, "b": 6.276, "c": 14.914}, "sites": [["Hf", "2a", 0, 0, 0], ["Hf", "4j", 0.5, 0, 0.299], ["Zr", "2d", 0.5, 0, 0.5], ["Zr", "4i", 0, 0, 0.2005], ["Zr", "8l", 0, 0.2501, 0.3962]]}}, "values": {"formation_energy_eV_per_atom": 0.063, "energy_above_hull_meV_per_atom": 90, "cohesive_energy_eV_per_atom": 5.83, "band_gap_eV": 0.0, "states_at_fermi_level_per_eV_per_atom": 1.07, "unenhanced_sommerfeld_coefficient_mJ_per_K2_per_mol_of_atoms": 2.51, "density_g_per_cm3": 8.48, "volume_Å3_per_atom": 22.98, "magnetic_order": "none", "formation_energy_with_spin_orbit_eV_per_atom": 0.062, "band_gap_with_spin_orbit_eV": 0.0, "states_at_fermi_level_with_spin_orbit_per_eV_per_atom": 1.08, "dimensions_of_bonding": 3, "is_polar": false, "nearest_neighbours_Å": {"Hf–Zr": 2.84, "Zr–Zr": 3.08}, "neighbours": {"Hf1": "12 Zr (2 at 3.01, 2 at 3.14 and 8 at 3.30 Å) [cuboctahedron]", "Hf2": "11 Zr at 2.84 to 3.29 Å", "Zr1": "4 Hf (2 at 3.01 and 2 at 3.14 Å) and 8 Zr at 3.30 Å [cuboctahedron]", "Zr2": "5 Hf (2 at 2.84, 1 at 3.01 and 2 at 3.14 Å) and 6 Zr (4 at 3.26 and 2 at 3.29 Å)", "Zr3": "8 Zr at 3.08 to 3.30 Å and 5 Hf (2 at 3.27, 1 at 3.29 and 2 at 3.30 Å)"}, "lowest_mixture_of_other_formulas": [{"formula": "HfZr2", "space_group": "P6/mmm", "share_of_atoms": 0.9, "formation_energy_eV_per_atom": -0.03, "structure_is_from": "OQMD"}, {"formula": "Zr", "share_of_atoms": 0.1}], "energy_above_that_mixture_meV_per_atom": 90}, "notes_on_the_results": {"notes": ["No lower state came from starting with parallel or opposed spins."]}, "run_times": {"relaxation_and_ground_state": ["The learned potential PET-MAD, first guess at the structure, which DFT may not use (10 atoms): 13 s on 4 vCPUs (Intel Xeon).", "r²SCAN single point, 17 runs (10 atoms): from 16 s (144 k-points, light settings) to 36 s (384 k-points) on 4 vCPUs (Intel Xeon), summing to 7.7 min.", "r²SCAN single point, 3 runs (spin-polarised, light settings): from 18 s (10 atoms, 144 k-points) to 26 s (20 atoms, 72 k-points) on 16 vCPUs (Intel Xeon), summing to 64 s.", "r²SCAN relaxation (10 atoms, 200 k-points, 6 steps): 19 s on 16 vCPUs (Intel Xeon).", "r²SCAN single point with band energies (10 atoms, 200 k-points, bands at 220 k-points): 14 s on 16 vCPUs (AMD EPYC).", "r²SCAN single point with density of states (10 atoms, 72 k-points, 576-point k-mesh for the density of states): 17 s on 16 vCPUs (Intel Xeon).", "r²SCAN+SOC single point with density of states (10 atoms, 72 k-points, 576-point k-mesh for the density of states): 44 s on 16 vCPUs (Intel Xeon).", "Together these used 74 vCPU-minutes."]}}